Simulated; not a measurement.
{"formula": "SrGa2Cl8", "space_group": "P2/c", "property": "spin–orbit splittings at the band edges", "method": {"name": "r²SCAN with spin–orbit coupling", "program": "dft", "known_error": "In our tests on 11 semiconductors with no atom heavier than tellurium, r²SCAN's split-off energies were typically 5% under the measured ones (in Carrier and Wei, arXiv:cond-mat/0403409), while its gaps are usually too narrow, and its spin splittings have had only one test against measurement (Sakano et al., arXiv:1205.3005)."}, "notes": ["The bands, and so the gap, were made self-consistent with spin–orbit coupling, with no atom moved.", "The crystal has an inversion, which with time reversal keeps every level twofold, so no band's spins are split.", "The remaining notes are on the crystal's structure and ground state.", "The gap of a halide in r²SCAN+rVV10 is typically 25 to 35% too narrow, by our tests."], "values": {"r²SCAN_gap_without_the_coupling_eV": 4.82, "r²SCAN_gap_with_the_coupling_eV": 4.81, "valence_top_at": "Γ", "conduction_bottom_at": "Γ", "valence_spin_splitting_meV": 0, "valence_spin_splitting_coefficient_α_eV_Å": 0, "conduction_spin_splitting_meV": 0, "conduction_spin_splitting_coefficient_α_eV_Å": 0}, "structure": {"cell": {"a": 6.696, "b": 6.976, "c": 12.892, "beta": 92.33}, "sites": [["Sr", "2e", 0, 0.1748, 0.25], ["Ga", "4g", 0.18, 0.2536, 0.9131], ["Cl", "4g", 0.1289, 0.1637, 0.6197], ["Cl", "4g", 0.231, 0.3357, 0.0755], ["Cl", "4g", 0.2694, 0.4964, 0.3242], ["Cl", "4g", 0.3534, 0.002, 0.8695]], "relaxed_in": "r²SCAN+rVV10", "starting_structure": "a guess, made by putting other elements into another crystal's structure, and relaxing or resizing it with learned potentials"}, "ground_state": {"method": "r²SCAN+rVV10", "program": "dft", "energy_above_hull_meV_per_atom": 0, "magnetic_order": "none"}, "notes_on_the_results": {"notes": ["Without the coupling, neither edge is a threefold level that lies clear of the other bands, so no split-off energy is given."]}, "run_times": {"this_property": ["r²SCAN single point (22 atoms, 18 k-points): 19 s on 4 vCPUs (Intel Xeon).", "r²SCAN single point (22 atoms, 64 k-points): 20 s on 16 vCPUs (Intel Xeon).", "r²SCAN single point with band energies, 2 runs (22 atoms, 18 k-points): 13 s (bands at 12 k-points) and 34 s (bands at 66 k-points) on 16 vCPUs (Intel Xeon).", "r²SCAN+SOC single point with band energies (22 atoms, 18 k-points, with a search for the band edges over many further k-points): 37 s on 16 vCPUs (Intel Xeon).", "Together these used 29 vCPU-minutes."]}}